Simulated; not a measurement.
{"formula": "Ba5TiN4F2", "space_group": "Amm2", "property": "electric field gradients and quadrupole couplings", "method": {"name": "r²SCAN", "program": "dft", "known_error": "In our tests on 74 crystals, 83 quadrupole couplings of various elements lay typically 10% from the measured ones, and within 25% four times in five, though small ones can be far off."}, "notes": ["The gradients are for atoms at rest. Vzz is the tensor's principal value of largest size. A coupling is the size of eQVzz/h, for the isotope's tabulated quadrupole moment Q (Stone, IAEA, INDC(NDS)-0833, 2021). A site's number counts its element's sites in the structure's order."], "values": {"sites": {"Ba1": {"Vzz_1e21_V_per_m2": -18.3, "asymmetry": 0.05, "isotope": "137Ba", "quadrupole_coupling_size_MHz": 105, "highest_NQR_line_MHz": 52.3}, "Ba2": {"Vzz_1e21_V_per_m2": -12.7, "asymmetry": 0.48, "isotope": "137Ba", "quadrupole_coupling_size_MHz": 72.6, "highest_NQR_line_MHz": 37.7}, "Ti": {"Vzz_1e21_V_per_m2": -0.32, "asymmetry": 0.71, "isotope": "49Ti", "quadrupole_coupling_size_MHz": 1.92, "highest_NQR_line_MHz": 0.389}, "N1": {"Vzz_1e21_V_per_m2": 1.49, "asymmetry": 0.46, "Vzz_axis": "along b", "isotope": "14N", "quadrupole_coupling_size_MHz": 0.736, "highest_NQR_line_MHz": 0.637}, "N2": {"Vzz_1e21_V_per_m2": -1.21, "asymmetry": 0.22, "Vzz_axis": "at 22° to its shortest bond (to Ti)", "isotope": "14N", "quadrupole_coupling_size_MHz": 0.599, "highest_NQR_line_MHz": 0.483}, "F": {"Vzz_1e21_V_per_m2": 0.37, "asymmetry": 0.67}}}, "structure": {"cell": {"a": 7.783, "b": 10.2, "c": 6.37}, "sites": [["Ba", "2a", 0, 0, 0], ["Ba", "8f", 0.2824, 0.1815, 0.4902], ["Ti", "2b", 0.5, 0, 0.011], ["N", "4c", 0.2924, 0, 0.1878], ["N", "4e", 0.5, 0.1548, 0.8295], ["F", "4d", 0, 0.2187, 0.7577]], "relaxed_in": "r²SCAN", "starting_structure": "a calculated one from the Alexandria database"}, "ground_state": {"method": "r²SCAN", "program": "dft", "energy_above_hull_meV_per_atom": 83, "magnetic_order": "none"}, "notes_on_the_results": {"notes": ["By Löwdin's projections, N1's p orbital along the axis of Vzz holds 1.38 electrons, and the two across it 1.41 each on average; N2's p orbital along the axis of Vzz holds 1.40 electrons, and the two across it 1.38 each on average. These counts move charge from anions to cations, so they compare only between sites with like neighbours, and to about 0.03 electron. In our tests an imbalance of under 0.2 electron followed the gradient poorly.", "The remaining notes are on the crystal's structure and ground state.", "At its size, the gap in r²SCAN is typically 20 to 40% too narrow, by our tests, and can be under half the real one."]}, "run_times": {"this_property": ["r²SCAN single point with electric field gradients (12 atoms, 144 k-points): 21 s on 4 vCPUs (AMD EPYC).", "r²SCAN single point (12 atoms, 144 k-points): 27 s on 4 vCPUs (AMD EPYC).", "Together these used 3.2 vCPU-minutes."]}}